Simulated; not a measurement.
{"formula": "HfMnSi", "space_group": "I4/mmm", "property": "magnetocrystalline anisotropy and orbital moments", "method": {"name": "r²SCAN with spin–orbit coupling, in the projected form, by second variation, summed by tetrahedra, without the spins' canting", "program": "dft", "known_error": "On 20 ferromagnetic metals in our tests, given their measured structures and orders, it had the measured easy direction for 16 and the anisotropy constant within a factor of two for 10, but another order can reverse its sign. r²SCAN has no unique form for spins that can tilt. On 60 random magnets with small cells, in the DFT code but with smearing, older PAW data and coarser k-meshes, the spin–orbit part in its multicollinear form, which we trust less, differed from the projected form's by a median of 21%, and had the other sign for 6."}, "notes": ["With so heavy an element, second variation can be a third off a self-consistent result.", "The anisotropy is for 0 K, and includes the dipolar energy. We haven't tested the orbital moments against measurements.", "The remaining notes are on the crystal's structure and ground state.", "r²SCAN can give a metal moments that are too large, or that the real one lacks, and can choose the wrong order."], "caution": "The crystal's structure or ground state is in some doubt; see the notes after the results.", "structure": {"cell": {"a": 3.691, "c": 13.582}, "sites": [["Hf", "4e", 0, 0, 0.1736], ["Mn", "4c", 0, 0.5, 0], ["Si", "4e", 0, 0, 0.38]], "relaxed_in": "r²SCAN", "starting_structure": "a calculated one from the Alexandria database"}, "values": {"anisotropy_constant_MJ_per_m3": 5.07, "anisotropy_energy_meV_per_magnetic_atom": 1.5, "easy_axis": "c", "direction_is_clear_of_the_k_point_error": true, "orbital_moments_μB": {"spins along c": {"Hf": -0.008, "Mn": 0.014, "Si": -0.004}, "spins along a": {"Hf": -0.013, "Mn": 0.016, "Si": -0.003}}}, "ground_state": {"method": "r²SCAN", "program": "dft", "energy_above_hull_meV_per_atom": 61, "magnetic_order": "antiferromagnetic"}, "notes_on_the_results": {"notes": ["In the calculated order, spins are parallel out to 5.84 Å, and opposed in all of the Mn–Mn pairs at 6.79 Å and in all at 7.28 Å. The real crystal's pattern can be another.", "Spin–orbit coupling is added to the collinear state by second variation. In r²SCAN the spin moments within atomic spheres are Hf ±0.09, Mn ±2.48, Si ±0.07 μB.", "The easy axis is c. Spins at right angles to it, along a, cost 1.46 meV per magnetic atom more, so K = 5.07 MJ/m³, to within about 0.09 from the k-points and how they are summed.", "In meV per magnetic atom, the energy along a less that along c is made of +1.54 from spin–orbit coupling in second variation with smearing, +0.05 from removing the smearing and −0.13 from the dipolar fields between the atoms (without a sample's shape). Half the change in each element's spin–orbit energy is Hf +1.01, Mn +0.50, Si +0.00. That splits what two elements cause together equally between them, and would add up to the first part if second order were exact.", "Orbital moments are means over a site's atoms, projected on orthogonalised (Löwdin) atomic orbitals, in second variation, and positive where parallel to the atom's spin.", "The dipolar part is summed over the spin density of the run without spin–orbit coupling. It leaves out each atom's field on itself, taking an atom to be all the points that lie nearest to it. With touching spheres as the atoms, it would be −0.12 meV per magnetic atom, in place of −0.13.", "In its projected form, r²SCAN sees the spin density only along the direction that is being tested, so a tilt of the spins away from that direction has no exchange field. Symmetry lets the spins cant when they lie along some of these directions. The projected form leaves out the energy of that canting, which can exceed the whole anisotropy, and reverse its sign.", "The finest k-mesh has 1,600 points. The directions' energies are summed on it by tetrahedra, which have no smearing but converge more slowly with the k-mesh. The density, the spin and orbital moments and the elements' shares have a Gaussian smearing of 0.1 eV. The PAW data and the cutoff, of 528 eV, are the defaults of the DFT code.", "The remaining notes are on the crystal's structure and ground state.", "The crystal lies 61 meV per atom above another structure of this formula, one from the Materials Project in space group Pnma."]}, "run_times": {"this_property": ["r²SCAN single point (12 atoms, 200 k-points, spin-polarised): 22 s on 4 vCPUs (Intel Xeon).", "NumPy and SciPy, dipolar sum over the spin density: 6 s on 4 vCPUs (Intel Xeon).", "r²SCAN single point with force-theorem magnetic anisotropy, continued from the converged state (12 atoms, 200 k-points, 1,600-point k-mesh for the non-self-consistent bands, spin-polarised): 3.4 min on 4 vCPUs (Intel Xeon).", "Together these used 15 vCPU-minutes."]}}